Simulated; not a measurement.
{"formula": "Y2CoRuO6", "space_group": "P2_1/c", "property": "band gap", "method": {"name": "HSE06, without phonons or spin–orbit coupling", "program": "dft", "known_error": "In our tests on 44 magnetic insulators of 3d metals, HSE06 missed the measured gap, mostly an edge of absorption, by 0.7 eV on average, and was usually too wide."}, "notes": ["An atomic sphere holds only a third to three quarters of a 4d or 5d ion's spin.", "Coordinates of k are in the reciprocal axes of the conventional cell.", "The remaining notes are on the crystal's structure and ground state.", "r²SCAN+U can choose the wrong magnetic order, or give one to a crystal that really has none."], "caution": "Some of these results are doubtful; see the notes after them.", "values": {"band_gap_eV": 1.93, "gap_type": "indirect, but nearly direct", "valence_top_at": "zone-boundary point k = (0.5, 0.5, 0)", "conduction_bottom_at": "zone-boundary point k = (0, 0.5, 0.5)", "least_direct_gap_eV": 1.94, "least_direct_gap_at": "zone-boundary point k = (0.5, 0.5, 0)", "sizes_of_the_largest_moments_within_atomic_spheres_μB": {"Co": 2.6, "Ru": 1.17}}, "measured": ["Measured: ordered moment 1.71 μB (for Co).", "Measured: ordered moment 0.51 μB (for Ru)."], "structure": {"cell": {"a": 5.257, "b": 5.765, "c": 9.191, "beta": 124.85}, "sites": [["Y", "4e", 0.2187, 0.0792, 0.7481], ["Co", "2a", 0, 0, 0], ["Ru", "2d", 0.5, 0, 0.5], ["O", "4e", 0.1284, 0.1896, 0.4423], ["O", "4e", 0.2594, 0.6954, 0.438], ["O", "4e", 0.3815, 0.0452, 0.2587]], "relaxed_in": "r²SCAN+U (U = 2.3 eV on Co)", "starting_structure": "a guess, made by putting other elements into another crystal's structure, and relaxing or resizing it with learned potentials"}, "ground_state": {"method": "r²SCAN+U", "program": "dft", "energy_above_hull_meV_per_atom": 9, "band_gap_eV": 0.51, "magnetic_order": "antiferromagnetic"}, "notes_on_the_results": {"notes": ["HSE06 can hold up moments and open a false gap in a compound of a 4d or 5d metal that is really a metal, as many ruthenates and molybdates are.", "The remaining notes are on the crystal's structure and ground state.", "The ground state leaves out spin–orbit coupling, which is strong on Ru, and can change or remove the moments, and with them the order and any gap."]}, "run_times": {"this_property": ["HSE06 single point with band energies (20 atoms, 36 k-points, bands at 8 k-points, spin-polarised): 2.1 min on 16 vCPUs (AMD EPYC)."]}}